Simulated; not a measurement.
{"formula": "As2Te2.222Se0.778", "space_group": "C2/m", "property": "random alloy", "of": {"alloy": "As2(Te1-xSex)3", "x": 0.259}, "method": {"name": "r²SCAN+rVV10 on a special quasirandom cell of 90 atoms, at 0 K and without the entropy of mixing; the gap is HSE06's without spin–orbit coupling, self-consistent on one k-point, plus what a dense mesh adds in the end members, and with degenerate band edges averaged", "program": "The DFT code, and icet 4.0 for the arrangement", "known_error": "In our tests on 27 semiconductors to which it gave under 1 eV, HSE06 missed the measured gap by 0.2 eV on average; in 15 alloys, mostly of tetrahedral semiconductors, its bowing was 0.2 eV off on average."}, "notes": ["A point with no name holds a band edge of an end member, and in the alloy may lie on a valley's slope.", "The gap with spin–orbit coupling is HSE06's, less the 0.04 eV that the coupling takes from the end members' gaps in r²SCAN+rVV10, in proportion.", "Se is spread evenly over 3 kinds of site, though real atoms may prefer one.", "The formation energy is relative to grey As, trigonal Te and trigonal Se.", "Coordinates of k are in the reciprocal axes of the conventional cell."], "values": {"band_gap_eV": 0.79, "band_gap_with_spin_orbit_eV": 0.75, "gap_type": "indirect", "valence_top_at": "near k = (1, 0.19, 0)", "conduction_bottom_at": "zone-boundary point k = (1, 0, −0.5)", "least_direct_gap_eV": 0.93, "gaps_to_the_conduction_edge_at_other_points_eV": {"near k = (0.03, 0, 0.31)": 0.83, "near k = (0.62, 0, −0.49)": 0.83, "near k = (0.26, 0, −0.47)": 0.9, "zone-boundary point k = (1, 0, 0)": 0.94}, "bowing_at_this_x_eV": 0.26, "end_members_gaps_in_this_structure_eV": {"As2Te3": 0.76, "As2Se3": 1.07}, "mixing_energy_meV_per_atom": 7.0, "interaction_parameter_eV_per_shared_site": 0.061, "formation_energy_eV_per_atom": -0.03, "density_g_per_cm3": 5.83, "volume_Å3_per_atom": 28.17, "volume_above_vegards_law_percent": 1.0}, "structure": {"cell": {"a": 14.453, "b": 3.944, "c": 9.913, "beta": 94.22}, "sites": [["As", "4i", 0.1187, 0, 0.4382], ["As", "4i", 0.2951, 0, 0.859], [{"Te": 0.741, "Se": 0.259}, "4i", 0.1292, 0, 0.9696], [{"Te": 0.741, "Se": 0.259}, "4i", 0.2769, 0, 0.3345], [{"Te": 0.741, "Se": 0.259}, "4i", 0.4638, 0, 0.7085]], "relaxed_in": "r²SCAN+rVV10", "starting_structure": "one between the relaxed As2Te3 and As2Se3, both begun in the structure of As2Te3, which is a measured one from the Crystallography Open Database"}, "ground_state": {"method": "r²SCAN+rVV10", "program": "dft", "energy_above_hull_meV_per_atom": 11}, "notes_on_the_results": {"notes": ["Among measured and predicted phases the hull is of As2Te3 (C2/m) and As2Se3 (P2_1/c), and lies 4 meV per atom below the end members in this structure, from which the mixing energy is taken.", "The structure is the supercell's average, in As2Te3's symmetry, and the atoms lie up to 0.23 Å from its sites. A learned potential took the relaxation's first steps, and DFT finished it."]}, "run_times": {"this_property": ["r²SCAN+rVV10 single point, 3 runs (10 atoms): from 8 s (36 k-points, spin-polarised) to 34 s (40 k-points, spin-polarised) on 4 vCPUs, summing to 59 s.", "r²SCAN+rVV10 relaxation, 2 runs (10 atoms): 13 s (120 k-points, 6 steps) and 37 s (81 k-points, 10 steps) on 16 vCPUs (AMD EPYC).", "r²SCAN+rVV10 relaxation (10 atoms, 40 k-points, 7 steps): 20 s on 4 vCPUs (Intel Xeon Gold 6455B).", "r²SCAN+rVV10 single point with band energies, 4 runs (10 atoms, 96 k-points): from 14 s (bands at 26 k-points) to 33 s (bands at 70 k-points) on 4 vCPUs, summing to 92 s.", "r²SCAN+rVV10+SOC single point with band energies, 2 runs (10 atoms, 48 k-points): 3 s (bands at 14 k-points) and 4 s (with a search for the band edges over many further k-points) on one H100 GPU.", "The learned potential PET-MAD, first guess at the structure, which DFT may not use (10 atoms): 13 s on 4 vCPUs (AMD EPYC).", "r²SCAN+rVV10 single point, 4 runs (10 atoms): from 12 s (72 k-points) to 20 s (40 k-points, spin-polarised) on 4 vCPUs (AMD EPYC), summing to 65 s.", "r²SCAN+rVV10 relaxation, 5 runs: from 9 s (10 atoms, 160 k-points, 2 steps) to 3.7 min (90 atoms, 2×2×2 k-mesh, 10 steps) on 16 vCPUs (AMD EPYC), summing to 4.6 min.", "r²SCAN+rVV10 single point with band energies, 4 runs: from 6 s (10 atoms, 108 k-points, bands at 35 k-points) to 2.4 min (90 atoms, 1 k-point, bands at 11 k-points) on 16 vCPUs, summing to 2.9 min.", "r²SCAN+rVV10 single point with band energies, 2 runs (10 atoms, 9 k-points, bands at 9 k-points): 8 to 9 s each on 4 vCPUs (AMD EPYC).", "The learned potential PET-MAD, relaxations of the shaken end members, with the choice of their supercell (90 atoms): 55 s on 4 vCPUs (AMD EPYC).", "HSE06 single point with band energies, 4 runs (10 atoms, bands at 9 k-points): from 33 s (60 k-points) to 44 s (9 k-points) on 16 vCPUs (AMD EPYC), summing to 2.7 min.", "icet and the learned potential PET-MAD, search for a special quasirandom structure, and its relaxation to start DFT from (90 atoms): 73 s on 4 vCPUs (AMD EPYC).", "r²SCAN+rVV10+SOC single point with band energies, 2 runs (10 atoms, 9 k-points, bands at 9 k-points): 10 s each on 16 vCPUs (AMD EPYC).", "HSE06 single point with unfolded bands (90 atoms, 1 k-point, bands at 8 k-points): 2.7 h on 32 vCPUs (AMD EPYC).", "Together these used 89 vCPU-hours and 7 s of an H100.", "Of these, the runs added for a random alloy's supercell (methods run: r²SCAN+rVV10, a learned potential, HSE06, r²SCAN+rVV10+SOC) used 89 vCPU-hours.", "A calculation may also rest on runs that weren't added for it.", "Its runs, timed or not, include those on its pure end members."]}}